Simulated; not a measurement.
{"property": "charge levels of a point defect", "host": "rhombohedral LaAlO₃", "formula": "LaAlO3", "space_group": "R-3c", "defect": "Sr on a site of La", "symbol": "Sr_La", "method": "The defects' values and the gaps are calculated by DFT, and not measured. The main ones are the hybrid HSE06's, with PBE0's and r²SCAN's beside them where those were obtained. The program is the DFT code, a plane-wave PAW code, at 420 eV, with one mean-value k-point in each supercell. In every functional the cell is held at r²SCAN's lattice, and the host's sites and the distances between them are r²SCAN's. At each charge r²SCAN relaxed many starts in the small cell (sites, bonds made or broken, spins and random moves), and the best of those in the main cell. HSE06 then relaxed the best few at the charges that might be stable, with further starts where a carrier might settle on one atom. PBE0, whose gap is wider, relaxed HSE06's lowest states again. Charged cells have Kumagai and Oba's correction (Phys. Rev. B 89, 195205), by our own code, with the static permittivity. Band edges are the perfect crystal's in the same functional, a hybrid's from a coarse mesh plus r²SCAN's change to a fine one, and they aren't shifted to the measured gap. A hybrid's band edges have the atoms where its own relaxed perfect supercell has them. As a check of the size, r²SCAN's lowest structures were relaxed again in the large cell. There is no spin–orbit coupling, dispersion term or vibrational energy. Each run's spin is collinear and fixed. Open shells with no net spin were tried only on dangling bonds in a covalent crystal, or where some moments had turned over by themselves. Holes on separate anions were mostly tried only with parallel spins, so their net spin is undecided.", "known_error": "Against 60 measured levels of pairs, most of them in Si and none a deep one in an oxide, this method's HSE06 missed by 0.09 eV on average and by at most 0.42, so close levels or spins may be in the wrong order, and 14 of the 60 came out metastable or at or beyond a band's edge. Against 18 measured binding energies HSE06 missed by 0.21 eV on average and by at most 0.74, nearly always binding too strongly. Other functionals' values weren't checked against measurements. Levels in wide-gap oxides and nitrides are probably less sure, since they move with the share of exact exchange. The large cell moved about 95% of r²SCAN's levels and bindings by 0.09 eV or less, though it tends to move a layered host's further. Searching 61 defects again, with three times the random moves, found a lower state in HSE06 for 5 of them, by 0.2 to 0.5 eV, and at 7 of 183 stable charges.", "definitions": "Each charge has the lowest sites, shape and spin that were found for it, so a level may join states on unlike sites. Levels are thermodynamic. Stable charges, structures and unlabelled values are HSE06's. A level at or just beyond an edge is of a localised state, and may lie inside the real gap, above all where HSE06's is too narrow. Another functional's values are for the same charges, from its own valence band, and may lie outside its own gap. They're left out where no such state was obtained in it, or its lowest isn't counted. A state isn't counted if a carrier has over 30% of its weight spread on the far half of the atoms, so shallow, hydrogen-like levels are missing, and such a donor or acceptor shows as charged across the gap. Nor is one in which the host breaks down at an extreme charge, by joining its anions with more holes than the parts bring or by further atoms leaving their sites, though most that have a milder charge's shape do count, as do most pairs with v_O at +2. Such states weren't searched in full. A state's energy is its cell's less the perfect cell's, with its electrons exchanged at the valence band's top and no reservoir for its atoms. Its nearest atoms are in Å from its middle. An atom's moment is the spin in its share of the cell, which can be a neighbour's dangling bond's. A small v is a vacancy.", "notes_with_values_in_HSE06_unless_they_name_another_method": [], "band_gap_eV": {"HSE06": 5.46, "PBE0": 6.2, "r2SCAN": 4.4}, "stable_charges_in_HSE06": [1, 0, -1], "charge_transition_levels": [{"transition": "(+1/0)", "above_valence_band_eV": {"HSE06": 0.11, "PBE0": 0.47}, "below_conduction_band_in_HSE06_eV": 5.36}, {"transition": "(0/-1)", "above_valence_band_eV": {"HSE06": 0.22, "PBE0": 0.58}, "below_conduction_band_in_HSE06_eV": 5.24}], "states": [{"method": "HSE06", "charge": 2, "stable_for_fermi_levels_eV": null, "net_spin_μB": 3, "structure": "One Sr lies on a 12-fold site of La, with 12 O at 2.55 to 2.90 Å. Its largest moments, in μB, are 0.61 on O, 0.56 on O, 0.52 on O, 0.32 on O, 0.13 on O and 0.12 on O.", "energy_eV": {"HSE06": 2712.099}, "of_which_Kumagai_Oba_correction_eV": 0.047}, {"method": "HSE06", "charge": 1, "stable_for_fermi_levels_eV": [0.0, 0.11], "net_spin_μB": 2, "structure": "One Sr lies on a 12-fold site of La, with 12 O at 2.53 to 2.91 Å. Its largest moments, in μB, are 0.57 on O, 0.55 on O, 0.13 on O and 0.10 on O.", "energy_eV": {"HSE06": 2712.102}, "of_which_Kumagai_Oba_correction_eV": -0.028, "nearest_atoms": ["Sr 0.00 0.00 0.00", "O -1.24 2.21 0.08", "O -1.23 -2.28 0.02", "O 2.62 -0.03 0.00", "O 0.18 1.50 -2.15", "O 1.32 0.79 2.14", "O 1.29 -1.02 -2.17", "O -1.44 -0.71 -2.21", "O -1.43 0.57 2.27", "O 0.12 -1.65 2.23", "O -2.78 -0.06 0.03", "O 1.49 2.46 0.04", "O 1.50 -2.50 0.10", "Al 0.03 3.04 -1.05", "Al 0.03 -0.05 -3.23", "Al -2.64 1.49 1.14", "Al 0.02 -0.07 3.29", "Al -2.69 -1.57 -1.07", "Al 2.70 -1.65 -1.06", "Al 2.73 1.54 1.15", "Al 0.06 -3.18 1.17"]}, {"method": "HSE06", "charge": 0, "stable_for_fermi_levels_eV": [0.11, 0.22], "net_spin_μB": 1, "structure": "One Sr lies on a 12-fold site of La, with 12 O at 2.53 to 2.93 Å. Its largest moments, in μB, are 0.56 on O and 0.11 on O.", "energy_eV": {"HSE06": 2712.21}, "of_which_Kumagai_Oba_correction_eV": 0, "nearest_atoms": ["Sr 0.00 0.00 0.00", "O -1.31 2.17 0.04", "O 2.55 -0.06 0.03", "O -1.29 -2.29 -0.02", "O 0.13 1.52 -2.21", "O 1.22 0.88 2.22", "O 1.23 -0.99 -2.18", "O 0.07 -1.61 2.16", "O -1.51 -0.68 -2.21", "O -1.51 0.60 2.27", "O 1.42 2.43 0.00", "O -2.87 -0.09 0.04", "O 1.42 -2.56 0.04", "Al -0.04 3.04 -1.07", "Al 2.64 1.49 1.11", "Al -0.03 -0.05 -3.25", "Al 2.65 -1.60 -1.07", "Al -0.05 -0.05 3.28", "Al -2.70 1.49 1.12", "Al -2.75 -1.57 -1.09", "Al -0.01 -3.19 1.13"], "next_state_found": {"method": "HSE06", "higher_by_eV": {"HSE06": 0.05}, "net_spin_μB": 1, "structure": "One Sr lies on a 12-fold site of La, with 12 O at 2.53 to 2.86 Å. Its largest moments, in μB, are 0.53 on O and 0.10 on O."}}, {"method": "HSE06", "charge": -1, "stable_for_fermi_levels_eV": [0.22, 5.46], "net_spin_μB": 0, "structure": "One Sr lies on a 12-fold site of La, with 12 O at 2.56 to 2.89 Å.", "energy_eV": {"HSE06": 2712.429}, "of_which_Kumagai_Oba_correction_eV": 0.134, "nearest_atoms": ["Sr 0.00 0.00 0.00", "O -1.28 -2.22 0.00", "O 2.57 0.01 -0.01", "O -1.28 2.23 0.01", "O 0.18 1.57 -2.21", "O 1.27 0.94 2.21", "O -1.46 0.63 2.22", "O 1.27 -0.95 -2.22", "O -1.46 -0.64 -2.23", "O 0.18 -1.58 2.23", "O 1.45 -2.49 0.01", "O -2.88 0.01 -0.01", "O 1.44 2.50 0.00", "Al 0.00 0.00 -3.27", "Al 0.00 0.00 3.27", "Al 0.00 3.09 -1.09", "Al 2.68 1.54 1.09", "Al -2.67 1.55 1.09", "Al -2.67 -1.55 -1.09", "Al 0.00 -3.09 1.09", "Al 2.68 -1.54 -1.09"]}], "search": {"charges_tried": [-3, -2, -1, 0, 1, 2], "r2SCAN_relaxations_in_the_small_cell": 287, "r2SCAN_relaxations_in_the_main_cell": 16, "HSE06_relaxations": 15}, "host_crystal": {"lattice": "relaxed in r²SCAN", "primitive_cell_Å": ["-2.6840 1.5496 4.3700", "-2.6840 -1.5496 -4.3700", "0.0000 -3.0992 4.3700"], "atoms_Å": ["La -2.6840 -1.5496 -1.0925", "La -2.6840 -1.5496 5.4625", "Al 0.0000 0.0000 0.0000", "Al -2.6840 -1.5496 2.1850", "O -2.8458 0.0000 3.2775", "O -2.5221 -3.0992 1.0925", "O -3.9450 -2.4646 3.2775", "O -1.4229 -0.6346 1.0925", "O -1.2610 -2.1842 3.2775", "O -4.1069 -0.9150 1.0925"], "static_permittivity_in_r2SCAN_xx_yy_zz": [25.7, 25.7, 28.8], "supercells": {"small": {"atoms": 80, "nearest_image_Å": 10.7}, "main": {"atoms": 160, "nearest_image_Å": 13.1, "matrix": [[-1, 1, -1], [-1, 1, 3], [3, 1, -1]], "k_point": [0.23, -0.23, -0.25]}, "large": {"atoms": 330, "nearest_image_Å": 16.1}}}, "run_times": ["search of many r²SCAN relaxations, four at a time, in the small cell, 6 runs (80 atoms): 351 to 1,689 s each on 16 vCPUs (AMD EPYC).", "r²SCAN relaxation, in the main cell, 17 runs: 46 to 260 s each on 8 vCPUs (AMD EPYC).", "HSE06 band edges, in the primitive cell (10 atoms): 12 s on 32 vCPUs (AMD EPYC).", "r²SCAN band edges, in the primitive cell, 2 runs (10 atoms): 6 to 11 s each on 32 vCPUs (AMD EPYC).", "HSE06 relaxation, in the main cell, 16 runs: 6 to 40 s each on one H100.", "r²SCAN relaxation, in the large cell, 2 runs: 5 to 6 s each on one H100.", "PBE0 relaxation, in the main cell, 5 runs: 6 to 21 s each on one H100.", "PBE0 band edges, in the primitive cell (10 atoms): 12 s on 32 vCPUs (AMD EPYC).", "HSE06 band edges, in the primitive cell (10 atoms): 35 s on 16 vCPUs (Intel Xeon).", "PBE0 band edges, in the primitive cell (10 atoms): 26 s on 16 vCPUs (Intel Xeon)."]}